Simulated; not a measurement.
{"formula": "AgBrF5", "space_group": "P-1", "property": "electric field gradients and quadrupole couplings", "method": {"name": "r²SCAN+rVV10", "program": "dft", "known_error": "In our tests on 74 crystals, none a known magnet or with a U, 83 quadrupole couplings lay typically 10% from the measured ones, but small ones can be far off, and in four salts with nearly degenerate d orbitals Fe's Mössbauer splittings were mostly 1.6 to 3 times too large."}, "notes": ["The gradients are for atoms at rest. Vzz is the tensor's principal value of largest size. A coupling is the size of eQVzz/h, for the isotope's tabulated quadrupole moment Q (Stone, IAEA, INDC(NDS)-0833, 2021). A site's number counts its element's sites in the structure's order.", "The gradients are those of the magnetic state, whose order, uneven filling of the orbitals or slight distortion can give a site a gradient or an asymmetry that the structure's symmetry forbids. Where it makes a site's atoms differ, the largest is given. An NQR line leaves out the hyperfine field of that order, which would split it.", "The remaining notes are on the crystal's structure and ground state.", "Without a U, the gap in r²SCAN+rVV10 of a compound with moments on an open d shell can be several times too narrow.", "r²SCAN+rVV10 can choose the wrong magnetic order, or give one to a crystal that really has none."], "caution": "The crystal's structure or ground state is in some doubt; see the notes after the results.", "values": {"sites": {"Ag1": {"Vzz_1e21_V_per_m2": -12.9, "asymmetry": 0.5}, "Ag2": {"Vzz_1e21_V_per_m2": -12.4, "asymmetry": 0.67}, "Br": {"Vzz_1e21_V_per_m2": -158, "asymmetry": 0.02, "Vzz_axis": "at 90° to its shortest bond (to F)", "isotope": "79Br", "quadrupole_coupling_size_MHz": 1181, "highest_NQR_line_MHz": 590}, "F1": {"Vzz_1e21_V_per_m2": 24.2, "asymmetry": 0.25}, "F2": {"Vzz_1e21_V_per_m2": 16.6, "asymmetry": 0.35}, "F3": {"Vzz_1e21_V_per_m2": 23.0, "asymmetry": 0.08}, "F4": {"Vzz_1e21_V_per_m2": 15.6, "asymmetry": 0.74}, "F5": {"Vzz_1e21_V_per_m2": 25.1, "asymmetry": 0.17}}}, "structure": {"cell": {"a": 5.285, "b": 5.997, "c": 6.941, "alpha": 92.3, "beta": 98.66, "gamma": 98.71}, "sites": [["Ag", "1a", 0, 0, 0], ["Ag", "1f", 0.5, 0, 0.5], ["Br", "2i", 0.2485, 0.5328, 0.7551], ["F", "2i", 0.2191, 0.4096, 0.9918], ["F", "2i", 0.2847, 0.8424, 0.8831], ["F", "2i", 0.2392, 0.0484, 0.2628], ["F", "2i", 0.2878, 0.6632, 0.4985], ["F", "2i", 0.2204, 0.2437, 0.6461]], "relaxed_in": "r²SCAN+rVV10", "starting_structure": "a calculated one from the Alexandria database"}, "ground_state": {"method": "r²SCAN+rVV10", "program": "dft", "energy_above_hull_meV_per_atom": 26, "magnetic_order": "antiferromagnetic"}, "notes_on_the_results": {"notes": ["By Löwdin's projections, Br's p orbital along the axis of Vzz holds 1.97 electrons, and the two across it 0.81 each on average. These counts move charge from anions to cations, so they compare only between sites with like neighbours, and to about 0.03 electron. In our tests such counts followed large changes of a gradient, but not always those of about 10%.", "The remaining notes are on the crystal's structure and ground state.", "The crystal's relaxation moved far from the starting structure."]}, "run_times": {"this_property": ["r²SCAN+rVV10 single point with electric field gradients (28 atoms, 105 k-points, spin-polarised): 37 s on 16 vCPUs (AMD EPYC).", "r²SCAN+rVV10 single point (28 atoms, 105 k-points, spin-polarised): 60 s on 16 vCPUs (AMD EPYC).", "Together these used 26 vCPU-minutes."]}}